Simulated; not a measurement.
{"formula": "Li5OsO6", "space_group": "C2/m", "property": "magnetic ordering temperature, exchange couplings and magnons", "method": {"name": "r²SCAN fit to collinear orders' energies, with a classical Monte Carlo", "program": "The DFT code and UppASD 6.0.2", "known_error": "On insulators in our tests, it came within a quarter of the measured ordering temperature for 8 of 17, and was mostly too high."}, "notes": ["These values belong to the calculated collinear order, which may well not be the real one, and another order would have others.", "The couplings are from the energies of collinear orders, with the relaxed crystal held. 10 runs were made, in cells of up to 24 atoms. The k-meshes have 90 to 108 points.", "They are fitted to E = −Σ J e·e over pairs of unit vectors, so a positive J favours parallel spins. There are 5 couplings, out to 6.5 Å, which take in those of longer bonds. They have as many terms as there are energies, so nothing tests the fit.", "The magnons are from linear spin-wave theory without anisotropy.", "The Curie–Weiss temperature is much rougher than an ordering temperature, and can have the wrong sign where couplings compete.", "A coupling's neighbours are the number of such pairs that an atom of its first site has, on average.", "With the same couplings, quantum spins S would have mean-field and Curie–Weiss temperatures (S + 1)/S times as large as these classical ones.", "The values leave out spin–orbit coupling.", "The remaining notes are on the crystal's structure and ground state.", "The magnetic orders were compared without spin–orbit coupling, which is strong on Os, and can change which is lowest.", "r²SCAN can choose the wrong magnetic order, or give one to a crystal that really has none."], "caution": "The crystal's structure or ground state is in some doubt; see the notes after the results.", "structure": {"cell": {"a": 5.012, "b": 8.714, "c": 4.972, "beta": 109.59}, "sites": [["Li", "2a", 0, 0, 0], ["Li", "4g", 0, 0.3164, 0], ["Li", "4h", 0, 0.1706, 0.5], ["Os", "2d", 0, 0.5, 0.5], ["O", "4i", 0.2734, 0, 0.7253], ["O", "8j", 0.2329, 0.3452, 0.7372]], "relaxed_in": "r²SCAN", "starting_structure": "a calculated one from the Materials Project"}, "values": {"neel_temperature_K": 52, "mean_field_temperature_K": 83, "curie_weiss_temperature_K": 69, "model_keeps_the_order": true, "magnon_bandwidth_meV": 74, "fastest_magnon_speed_km_per_s": 7.1, "slowest_magnon_speed_km_per_s": 1.0, "mean_spins_with_what_they_induce_μB": {"Os": 1.0}, "chief_couplings": [{"pair": "Os–Os", "distance_Å": 4.97, "neighbours": 2, "spins": "opposed", "J_meV": 0.87}, {"pair": "Os–Os", "distance_Å": 5.02, "neighbours": 4, "spins": "parallel", "J_meV": 4.38}, {"pair": "Os–Os", "distance_Å": 5.02, "neighbours": 2, "spins": "parallel", "J_meV": 1.06}, {"pair": "Os–Os", "distance_Å": 5.76, "neighbours": 2, "spins": "opposed", "J_meV": -2.18}, {"pair": "Os–Os", "distance_Å": 6.45, "neighbours": 4, "spins": "opposed", "J_meV": 0.23}]}, "measured": ["Measured: Curie-Weiss temperature -34 K.", "Measured: Néel temperature 40 K."], "ground_state": {"method": "r²SCAN", "program": "dft", "energy_above_hull_meV_per_atom": 0, "magnetic_order": "antiferromagnetic"}, "notes_on_the_results": {"notes": ["All of one atom's couplings add up to: Os +21.4 meV. In such a sum each counts as positive where it favours this order. In the model, parallel spins lie 1.7 meV per spin above this order, with the structure held.", "In the model this order is stable against every small turn, so no spiral, canting or other order lies lower.", "The remaining notes are on the crystal's structure and ground state.", "Without a U, the gap in r²SCAN of a compound with moments on an open d shell can be several times too narrow."]}, "run_times": {"this_property": ["r²SCAN single point, 10 runs (24 atoms, spin-polarised): from 5 s (90 k-points) to 30 s (108 k-points) on 16 vCPUs, summing to 2.4 min.", "UppASD, classical Heisenberg Monte Carlo temperature scan with the model's ground state and spin waves (2 spins and 14 couplings per cell, supercells of some thousands of spins): 22 s on 16 vCPUs (AMD EPYC).", "Together these used 44 vCPU-minutes."]}}